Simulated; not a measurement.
{"formula": "Pd5ZnAs", "space_group": "P4/mmm", "property": "plasma frequency and Fermi velocity", "method": {"name": "r²SCAN", "program": "The DFT code and BoltzTraP2 26.3.1", "known_error": "In our tests on 28 metals, its plasma frequencies missed the measured ones by 13% in the median and were mostly too high, most of all in the magnets Fe and FeSn, at 1.7 and 2.6 times the measured."}, "notes": ["BoltzTraP2 interpolated the bands from 192 irreducible k-points. The sums over the Fermi surface are at 300 K, without spin–orbit coupling. The plasma frequency is Drude's, unscreened. All electrons are taken to have one mean free path λ, which isn't calculated. Correlations that make electrons heavier are left out."], "structure": {"cell": {"a": 3.96, "c": 6.862}, "sites": [["Pd", "1a", 0, 0, 0], ["Pd", "4i", 0, 0.5, 0.2798], ["Zn", "1c", 0.5, 0.5, 0], ["As", "1b", 0, 0, 0.5]], "relaxed_in": "r²SCAN", "starting_structure": "a calculated one, made by putting other elements into a structure from the Materials Project or the Crystallography Open Database and relaxing it with the learned potential PET-OMat"}, "values": {"plasma_frequency_eV": 4.9, "rms_fermi_velocity_1e5_m_per_s": 6.93, "resistivity_times_mean_free_path_1e-16_ohm_m2": 15.1, "lowest_plasma_frequency_eV": 4.56, "highest_plasma_frequency_eV": 5.5, "resistivity_times_mean_free_path_along_best_axis_1e-16_ohm_m2": 11.6, "resistivity_times_mean_free_path_along_worst_axis_1e-16_ohm_m2": 17.7}, "ground_state": {"method": "r²SCAN", "program": "dft", "energy_above_hull_meV_per_atom": 0, "magnetic_order": "none"}, "notes_on_the_results": {"notes": ["The plasma frequency is 4.56 eV in the ab plane and 5.50 along c, with a root mean square of 4.90. On their own k-mesh, these sums have 0.29 states per eV and atom at the Fermi level.", "The resistivity times λ is 17.7 × 10⁻¹⁶ Ω m² in the ab plane and 11.6 along c, with a harmonic mean of 15.1."]}, "run_times": {"this_property": ["r²SCAN single point with band energies, 2 runs (7 atoms, 392 k-points): 16 s (bands at 192 k-points) and 19 s (bands at 84 k-points) on 4 vCPUs (AMD EPYC).", "r²SCAN single point with band energies (7 atoms, 392 k-points, bands at 320 k-points): 9 s on 16 vCPUs (AMD EPYC).", "BoltzTraP2, band interpolation and Boltzmann transport, 2 runs (7 atoms, 6 bands): 9 s (84 irreducible k-points) and 11 s (192 irreducible k-points) on 4 vCPUs (AMD EPYC).", "Together these used 6.1 vCPU-minutes."]}}